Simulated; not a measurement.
{"fragment": "C2H2", "formula": "C2H2", "face": "Mo(111)", "about": "Part of a network of reactions for the thermal atomic layer deposition of Mo on itself. The slab was cut from the crystal at rev-vdW-DF2's lattice (a = 3.149 Å), and is 9.7 Å thick, with its lowest 50% of atoms held. In rev-vdW-DF2 its surface energy is 8% above that of the lowest face that was tried, (110). In rev-vdW-DF2's tests of this slab with Cl, CO and an adatom, a finer k-mesh than the energies' moved an energy of adsorption by up to 0.03 eV (1.5%), a wider cell (where the site was the same) by 0.010 eV (0.6%), and more held layers by 0.06 eV (3.7%), where the percentages are of those energies' mean size.", "method": "Plane-wave PAW DFT. rev-vdW-DF2 made the structures and vibrations, from starts that learned potentials proposed, and r²SCAN+rVV10, optB88-vdW and RPBE are single points on those structures. optB88-vdW is close kin to rev-vdW-DF2, so their agreement shows little, and RPBE has no dispersion, so it binds large fragments too weakly. A star marks what is adsorbed. Each fragment is alone in its cell on a clean face, where a film that grows is crowded and rough. Energies are electronic, with no zero-point energy unless they say so. The slab is Mo84, with its lowest 42 atoms held, in a cell of 1.20 nm² by 25 Å, with a dipole correction. Its k-mesh is 2×2 shifted for structures and 3×3 shifted for energies, which are extrapolated from a Gaussian smearing of 0.2 eV. Each energy had a search for lower electronic states. rev-vdW-DF2's also tested for a magnet, and the other methods have spin only where it found one. Free molecules and solids were relaxed in rev-vdW-DF2 too, in cells and meshes of their own, and each method has one cutoff for them and the slab. Atoms count as bonded within 1.22 times the sum of their covalent radii plus 0.1 Å, and hollows of different stacking aren't told apart. Wavenumbers are with the slab held still, so by the reduced mass the stretch of a bond to one of its atoms is too low, by up to about half where that atom is much the lighter.", "search": "The learned potential PET-MAD relaxed 40 starts, which were made by docking it at random sites. It then tried 16 changes to the lowest. Another learned potential relaxed 96 more starts. DFT relaxed 2 of the proposed structures.", "known_errors": ["Against 9 binding energies of H, O and small molecules on Ru, Rh and Ir, derived from measurements, the mean absolute error was 0.33 eV (29% of the mean size) in rev-vdW-DF2, 0.49 (43%) in r²SCAN+rVV10, 0.33 (29%) in optB88-vdW and 0.29 (25%) in RPBE. In rev-vdW-DF2, all of them were too strong. RPBE's error is mostly that of NH₃ and two alkanes, which it binds too weakly or not at all. In rev-vdW-DF2, 7 differences between them of over 0.2 eV (0.61 on average) were 25% off, and 100% had the right sign. So rev-vdW-DF2 missed our pass mark (0.2 eV and 25%, with differences under 50% off and 85% right in sign). Trends between faces are barely tested. No measured case had a halogen, a precursor or a large ligand, or was on Mo or a compound.", "A random 75 early fragments were searched again, about three times as hard and from another seed. In rev-vdW-DF2 that found a state over 0.1 eV lower (3% of a mean formation energy) in 6 of them, by at most 0.8 eV. The larger ones among them had had about 50 to 65 starts on PET-MAD, where later ones have 112."], "adsorption_energy_eV": {"reaction": "C2H2(g) → C2H2*", "rev-vdW-DF2": -3.49, "r²SCAN+rVV10": -3.78, "optB88-vdW": -3.23, "RPBE": -2.59, "range": "1.19 eV, 36% of their mean size (0.55 eV without RPBE)", "signs": "agree"}, "formation_energy_eV": {"reaction": "2 CH4(g) → C2H2* + 3 H2(g)", "rev-vdW-DF2": 1.02, "r²SCAN+rVV10": 1.13, "optB88-vdW": 1.2, "RPBE": 1.94, "range": "0.92 eV, 70% of their mean size (0.18 eV without RPBE)", "signs": "agree"}, "desorption": {"about": "Whole, by detailed balance with an ideal gas, assuming that every collision sticks with no barrier, on 15 sites a nm². It may react sooner. The adsorbate's atoms vibrate harmonically on a rigid slab, with imaginary modes and those under 50 cm⁻¹ raised to that, which understates the entropy of what is loosely bound.", "°C": [200, 300, 400], "rev-vdW-DF2_zero_point_change_on_adsorbing_eV": 0.01, "free_energy_of_adsorption_at_10_Pa_eV": {"rev-vdW-DF2": [-2.29, -2.03, -1.78], "r²SCAN+rVV10": [-2.59, -2.33, -2.07], "optB88-vdW": [-2.04, -1.78, -1.52], "RPBE": [-1.4, -1.14, -0.88]}, "log10_rate_constant_per_s": {"rev-vdW-DF2": [-20.2, -13.7, -9.2], "r²SCAN+rVV10": [-23.4, -16.3, -11.4], "optB88-vdW": [-17.5, -11.5, -7.3], "RPBE": [-10.7, -5.9, -2.5], "range": [12.7, 10.4, 8.9], "range_without_RPBE": [5.9, 4.8, 4.1]}}, "in_rev-vdW-DF2": {"bonded": "C to 4 Mo (×2)", "bonds_to_the_slab_Å": {"C1–Mo(s)": [2.24, 2.24, 2.27, 2.39], "C3–Mo(s)": [2.23, 2.25, 2.28, 2.39]}, "own_bonds_Å": {"C1–H2": 1.14, "C1–C3": 1.48, "C3–H4": 1.14}, "bader_charge_e": -1.44, "bader_charges_e": {"C1": -0.7, "H2": -0.02, "C3": -0.7, "H4": -0.02}, "work_function_eV": {"clean": 4.27, "with_it": 4.16}, "d_band_centre_of_the_bonded_atoms_when_clean_eV": -0.16, "largest_move_of_a_slab_atom_Å": 0.11, "wavenumbers_cm-1": "323 345 360 435 490 663 745 902 1026 1103 2559 2566", "poses_and_their_eV_above_it_on_the_structures_mesh": [["C to 4 Mo (×2)", 0.0], ["C to 3 Mo; C to 4 Mo; H to 1 Mo", 0.24]], "structure_Å": "C1 0.00 0.00 0.63; H2 0.57 -0.39 1.54; C3 -1.40 -0.49 0.64; H4 -1.60 -1.15 1.54; Mo(s) -0.53 -0.73 -1.42; Mo(s) 1.20 1.35 -0.69; Mo(s) -1.37 1.70 0.03; Mo(s) 1.97 -1.21 0.03; Mo(s) -3.17 -0.16 -0.68; Mo(s) -2.19 -2.66 0.03"}, "run_times": ["a search for a fragment's poses with the learned potential PET-MAD (88 atoms): 139 s on 16 vCPUs (AMD EPYC).", "relaxations with a learned potential, and not DFT (88 atoms): 10 s on one shared H100.", "rev-vdW-DF2 relaxation of a slab, 3 runs (84 to 88 atoms): 71 to 128 s each on 16 vCPUs (AMD EPYC, Intel Xeon).", "rev-vdW-DF2 single point on a slab, with a search for lower electronic states, 3 runs (84 to 88 atoms): 55 to 948 s each on 16 vCPUs (AMD EPYC, Intel Xeon).", "r²SCAN+rVV10 single point on a slab, with a search for lower electronic states, 2 runs (84 to 88 atoms): 183 to 209 s each on 16 vCPUs (AMD EPYC).", "optB88-vdW single point on a slab, with a search for lower electronic states, 2 runs (84 to 88 atoms): 81 to 105 s each on 16 vCPUs (AMD EPYC, Intel Xeon).", "RPBE single point on a slab, with a search for lower electronic states, 2 runs (84 to 88 atoms): 92 to 168 s each on 16 vCPUs (AMD EPYC, Intel Xeon).", "rev-vdW-DF2 force constants of an adsorbate by finite differences in the DFT code (88 atoms): 577 s on 16 vCPUs (AMD EPYC)."]}